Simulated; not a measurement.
{"formula": "LaMgZn11", "space_group": "C2/m", "property": "Bader charges", "method": {"name": "r²SCAN, with Bader's analysis of the density", "program": "our DFT code", "known_error": "In our tests on over 100 crystals, our DFT code's and VASP's mean charges of an element differed by 0.01 e in the median, and by about 0.3 e at most, in perchlorates, where our DFT code's match a calculation with all the electrons."}, "notes": ["Sites are numbered by element in the order of the structure's list, and are given only where an element's atoms differ by 0.05 e or more.", "A Bader charge is not an oxidation state: in a salt it's usually smaller, and in an alloy it also counts how the atoms share the space.", "Our own script averages the atoms' charges, and gives any maximum of the density on a bond between two like atoms of a non-metal or metalloid to those atoms.", "Electrons between the atoms, as in an electride, count as an atom's unless the density has a maximum there."], "values": {"mean_charges_e": {"La": 1.35, "Mg": 1.53, "Zn": -0.26}, "charges_of_unlike_sites_e": {"Zn1": -0.48, "Zn2": -0.14, "Zn3": -0.33, "Zn4": -0.19}, "mean_basin_volumes_Å3": {"La": 22.4, "Mg": 5.8, "Zn": 16.7}}, "structure": {"cell": {"a": 5.274, "b": 12.651, "c": 6.858, "beta": 112.23}, "sites": [["La", "2a", 0, 0, 0], ["Mg", "2c", 0, 0, 0.5], ["Zn", "2d", 0, 0.5, 0.5], ["Zn", "4e", 0.25, 0.25, 0], ["Zn", "8j", 0.1044, 0.3851, 0.2217], ["Zn", "8j", 0.1847, 0.1804, 0.3541]], "relaxed_in": "r²SCAN", "starting_structure": "a calculated one from the Alexandria database"}, "ground_state": {"method": "r²SCAN", "program": "our DFT code", "energy_above_hull_meV_per_atom": 69, "magnetic_order": "none"}, "run_times": {"this_property": ["Our DFT code, r²SCAN single point with Bader charges (13 atoms, 450 k-points): 24 s on 16 vCPUs (AMD EPYC)."]}}